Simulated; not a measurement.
{"title": "On α-AlF₃(01-12) at its fivefold site, one Al atom takes 2 CF₃COO in exchange for the surface's halide", "sort": "ligand exchange", "process": "A model of a step in thermal atomic layer etching. Materials and reagents are varied systematically, so this pair needn't be a known or workable etch.", "surface": "α-AlF₃(01-12) at its fivefold site. The reacting atom is one of the top Al atoms, chosen for its low coordination. It starts with 5 F as neighbours, of which no F is terminal.", "notation": "Each energy is that of its equation's right side less the left, so it's negative where energy is released. What isn't in square brackets is a gas.", "series": [{"series": "On fluorides and fluorinated surfaces, a metal atom takes 2 CF₃COO in exchange for the surface's halide", "what_changes": "the surface", "here": "α-AlF₃(01-12) at its fivefold site"}, {"series": "On surfaces of AlF₃, a metal atom takes 2 CF₃COO in exchange for the surface's halide", "what_changes": "the face or the site", "here": "α-AlF₃(01-12) at its fivefold site"}, {"series": "On α-AlF₃(01-12) at its fivefold site, one Al atom takes 2 of an anionic ligand in exchange for the surface's halide", "what_changes": "the ligand", "here": "CF₃COO"}, {"series": "On α-AlF₃(01-12) at its fivefold site, one Al atom takes one CF₃COO after another", "what_changes": "their number", "here": 2}], "method": {"slab": "The slab was cut from the crystal, at r²SCAN+rVV10's lattice, as a stoichiometric and nonpolar one whose ending the learned potential PET-MAD chose. Both its sides were relaxed in r²SCAN+rVV10 before its lowest atoms were held. For this record DFT relaxed all but the 56 held atoms of the slab's 192 (Al₄₈F₁₄₄), in a periodic cell of 13.87 by 13.87 Å at 88° (1.92 nm²) that is 30 Å high.", "dft": "Plane-wave PAW DFT in our DFT code, with a cutoff of 570 eV (around which the plane waves fade out), the Γ point alone, Gaussian smearing of 0.02 eV and a dipole correction. Each gas is one molecule in a box, at the same cutoff. Structures were converged on r²SCAN+rVV10's own forces, to 0.03 eV/Å unless a doubt says otherwise, by our optimiser, in which a learned potential only chooses the next point. Each energy is then a single point with a search for lower electronic states, magnetic ones included. The values in HSE06-D3(BJ), rev-vdW-DF2, RPBE and ωB97M-V are such single points on r²SCAN+rVV10's structures, and not those methods' own minima or saddles. RPBE has no dispersion term, so can put a state that dispersion binds, as it does a large adsorbed molecule, far too high.", "search": "Each changed surface was searched with the potential PET-MAD-S 1.6, learned from r²SCAN without spin, with D3(BJ) added, in 144 to 576 relaxations from random starts, short hot dynamics, ligands placed anew and hops of anions. Only forms in which every ligand is whole and bonded to the reacting atom, and no other metal atom has moved by over 1.6 Å, were counted. Those counts include a deeper search, from new starts and with more moves of anions, for the surface with 2 CF₃COO on its Al atom and 2 F fewer and the surface without its Al atom and 3 F. The vacancy was also searched without the limit on moves. More starts were then made from these states' forms and their relatives' (with other ligands, or more or fewer, on this slab or a like one), and most were first relaxed and ranked with a second learned potential. Such a start led DFT to the given form of [the surface without its Al atom and 3 F, with its other metal atoms free to change sites]. This record's counts and times leave out that ranking, and the starts that weren't kept. Molecules' shapes and spins were searched with the learned potential OrbMol-v2. DFT relaxed the lowest one or few of each, and its own lowest is given. A lower form may exist.", "crystal": "The bulk crystal is AlF₃ in the space group R-3c, relaxed in r²SCAN+rVV10, with a 5×5×5 mesh of k-points."}, "known_errors": ["This sort missed our check against the temperatures at which chlorosilanes and TiCl₄ begin to etch fluoride powders, which tests only an order. Over 17 cases, the energy of an atom's whole removal from one flat face in r²SCAN+rVV10 put 28 of 38 like pairs (74%) in the measured order, where the mark was 75% and chance gives 50%. Those cases rest on seven slabs, and no other ligand or sort of surface was tested.", "A search with twice the effort and another seed led DFT to a form of one of the changed surfaces over 0.1 eV lower in 11 of 46 repeated cases (by up to 1.33 eV). Those repeats were made without any deeper search. On halides, slabs with 1.5 to 2.1 times the atoms changed 12 cases' energies by 0.076 eV on average (2.1% of their mean size), and by at most 0.22. VASP, on the same structures and where it found the same total moments, changed 26 cases' energies by 0.035 eV on average (1.3% of their mean size), and by at most 0.18. A finer k-mesh changed 24 cases' energies by 0.007 eV on average (0.2% of their mean size), and by at most 0.08.", "With two or more ligands on the atom, one search alone can miss a far lower form. ", "Molecules and crystals passed our check of the changes between like cases, against measured or tabulated enthalpies, which include the vibrations that these energies lack. r²SCAN+rVV10's mean errors, with their shares of the enthalpies' mean size, were 0.17 eV (5%) for 19 sublimations of halides, 0.10 eV (9%) for 13 gaseous dimers and adducts, 0.31 eV (33%) for 9 gas reactions that each exchange two to four F for Cl (half of it from InF₃ alone) and 0.33 eV (35%) for 4 reactions that form gaseous acetylacetonates. In the first two groups its values mostly lie above the enthalpies. On r²SCAN+rVV10's structures the four shares were 4, 8, 50 and 52% in HSE06-D3(BJ); 11, 10, 39 and 46% in rev-vdW-DF2; 43, 42, 41 and 53% in RPBE; 4, 5, 35 and 24% in ωB97M-V.", "Energies are electronic ones, extrapolated to no smearing, with no zero-point, thermal or entropy terms and no spin–orbit coupling. They hold for this slab and coverage, and the slab's size wasn't varied for this case.", "These are differences between minima. No barrier was calculated, nor any decomposition of the ligands, and each gas is the one written molecule, though some would condense or form larger ones."], "values": [{"quantity": "energy to take up the last ligand from its acid", "definition": "[the surface with 1 CF₃COO on its Al atom and 1 F fewer] + CF₃COOH → [the surface with 2 CF₃COO on its Al atom and 2 F fewer] + HF", "eV": {"r²SCAN+rVV10": 0.22, "HSE06-D3(BJ)": 0.52, "rev-vdW-DF2": 0.38, "RPBE": 1.37, "ωB97M-V": 0.19}, "agreement": "The 4 methods with dispersion agree on the sign, and span 0.33 eV, or 150% of r²SCAN+rVV10's value. RPBE, without dispersion, has the same sign as r²SCAN+rVV10."}, {"quantity": "energy for the atom to leave with its ligands", "definition": "[the surface with 2 CF₃COO on its Al atom and 2 F fewer] → [the surface without its Al atom and 3 F] + AlF(CF₃COO)₂", "eV": {"r²SCAN+rVV10": 6.45, "HSE06-D3(BJ)": 5.64, "rev-vdW-DF2": 5.33, "RPBE": 2.45, "ωB97M-V": 6.3}, "agreement": "The 4 methods with dispersion agree on the sign, and span 1.12 eV, or 17% of r²SCAN+rVV10's value. RPBE, without dispersion, has the same sign as r²SCAN+rVV10."}, {"quantity": "energy for the atom to leave as its plain halide", "definition": "[the starting surface] → [the surface without its Al atom and 3 F] + AlF₃", "eV": {"r²SCAN+rVV10": 5.7, "HSE06-D3(BJ)": 5.23, "rev-vdW-DF2": 4.76, "RPBE": 3.24, "ωB97M-V": 5.46}, "agreement": "The 4 methods with dispersion agree on the sign, and span 0.94 eV, or 16% of r²SCAN+rVV10's value. RPBE, without dispersion, has the same sign as r²SCAN+rVV10."}, {"quantity": "energy of the whole removal from this site", "definition": "[the starting surface] + 2 CF₃COOH → [the surface without its Al atom and 3 F] + AlF(CF₃COO)₂ + 2 HF", "eV": {"r²SCAN+rVV10": 5.61, "HSE06-D3(BJ)": 5.16, "rev-vdW-DF2": 4.8, "RPBE": 3.46, "ωB97M-V": 5.41}, "agreement": "The 4 methods with dispersion agree on the sign, and span 0.81 eV, or 14% of r²SCAN+rVV10's value. RPBE, without dispersion, has the same sign as r²SCAN+rVV10."}, {"quantity": "energy of the vacancy's healing", "definition": "[the surface without its Al atom and 3 F] → [the surface without its Al atom and 3 F, with its other metal atoms free to change sites]", "eV": {"r²SCAN+rVV10": -0.71, "HSE06-D3(BJ)": -0.54, "rev-vdW-DF2": -0.72, "RPBE": -0.78, "ωB97M-V": -0.74}, "agreement": "The 4 methods with dispersion agree on the sign, and span 0.20 eV, or 28% of r²SCAN+rVV10's value. RPBE, without dispersion, has the same sign as r²SCAN+rVV10."}, {"quantity": "energy of the whole removal from the bulk crystal", "definition": "[one Al atom's share of the bulk crystal] + 2 CF₃COOH → AlF(CF₃COO)₂ + 2 HF", "eV": {"r²SCAN+rVV10": 3.34, "HSE06-D3(BJ)": 3.06, "rev-vdW-DF2": 2.88, "RPBE": 2.04, "ωB97M-V": 3.2}, "agreement": "The 4 methods with dispersion agree on the sign, and span 0.46 eV, or 14% of r²SCAN+rVV10's value. RPBE, without dispersion, has the same sign as r²SCAN+rVV10."}], "notes": ["In the search for the surface with 2 CF₃COO on its Al atom and 2 F fewer, the learned potential met a form 1.39 eV below its own lowest, in which a ligand was no longer bonded to the reacting atom, and which DFT didn't calculate. That form was passed over, so the state may be metastable.", "The energies of leaving and removal are to the vacancy at the atom's own site. Adding the energy of healing gives them once its neighbours have moved."], "states": {"about": "All of these are r²SCAN+rVV10's, unless a key names another method. An atom's number is its place in the cell, and a bonded neighbour is any atom within about 1.3 times the sum of the covalent radii. A slab's gap and edges are those of the whole thin slab at its k-points, surface states and underside included, so they aren't the material's own. Where a molecule has no bound empty level, its LUMO is a state of its box. The dipole is the whole cell's, and is positive where its positive end is on top. Numbers differ from state to state. Positions are those of the reacting atom, its ligands and their bonded neighbours, or of the atoms around a vacancy, with the vacuum along +z.", "each": [{"state": "the starting surface", "formula": "Al₄₈F₁₄₄", "bonded_neighbours_Å": {"Al16": "F102 1.73, F103 1.75, F101 1.76, F100 1.76, F104 1.76"}, "bonds_that_tie_it_to_the_surface_Å": {"Al16": [1.73, 1.75, 1.76, 1.76, 1.76]}, "bader_charges_e": {"Al16": 2.66}, "gap_eV": {"r²SCAN+rVV10": 6.76, "HSE06-D3(BJ)": 8.2}, "band_edges_from_the_vacuum_eV": {"r²SCAN+rVV10": {"highest_filled": -10.18, "lowest_empty": -3.42}, "HSE06-D3(BJ)": {"highest_filled": -11.37, "lowest_empty": -3.17}}, "dipole_e_Å": 0.0, "positions_Å": "Al16 10.92 3.88 14.53; F100 12.66 4.09 14.42; F101 10.80 5.52 15.13; F102 10.51 4.20 12.88; F103 9.29 3.56 15.10; F104 11.20 2.14 14.41"}, {"state": "the surface with 1 CF₃COO on its Al atom and 1 F fewer", "formula": "Al₄₈C₂O₂F₁₄₆", "bonded_neighbours_Å": {"Al16": "F101 1.79, F100 1.79, F103 1.79, F102 1.82, F104 1.84, O198 1.87"}, "bonds_that_tie_it_to_the_surface_Å": {"Al16": [1.79, 1.79, 1.79, 1.82, 1.84]}, "ligands'_bonds_to_metal_atoms_Å": ["CF₃COO: O192–Al18 1.84, O198–Al16 1.87"], "rise_from_its_starting_place_Å": 0.17, "bader_charges_e": {"Al16": 2.66, "O192": -1.34, "O198": -1.31, "sum over the ligands": -0.85}, "gap_eV": {"r²SCAN+rVV10": 6.11, "HSE06-D3(BJ)": 7.69}, "dipole_e_Å": 0.3}, {"state": "the surface with 2 CF₃COO on its Al atom and 2 F fewer", "formula": "Al₄₈C₄O₄F₁₄₈", "bonded_neighbours_Å": {"Al16": "F102 1.77, F100 1.78, F101 1.82, F103 1.84, O197 1.87, O198 2.02"}, "bonds_that_tie_it_to_the_surface_Å": {"Al16": [1.77, 1.78, 1.82, 1.84]}, "ligands'_bonds_to_metal_atoms_Å": ["CF₃COO: O191–Al18 1.84, O197–Al16 1.87", "CF₃COO: O198–Al15 2.03, O198–Al16 2.02, O204–Al31 1.92"], "rise_from_its_starting_place_Å": 0.21, "bader_charges_e": {"Al16": 2.65, "O191": -1.34, "O197": -1.32, "O198": -1.39, "O204": -1.28, "sum over the ligands": -1.74}, "gap_eV": {"r²SCAN+rVV10": 5.44, "HSE06-D3(BJ)": 7.11}, "band_edges_from_the_vacuum_eV": {"r²SCAN+rVV10": {"highest_filled": -9.7, "lowest_empty": -4.26}, "HSE06-D3(BJ)": {"highest_filled": -10.89, "lowest_empty": -3.78}}, "dipole_e_Å": 0.48, "positions_Å": "Al15 11.15 7.49 14.74; Al16 10.93 3.83 14.74; Al18 10.86 0.44 14.77; Al31 7.75 7.25 14.63; F100 12.63 4.24 14.46; F101 10.57 4.23 13.00; F102 9.21 3.45 15.00; F103 11.23 2.10 14.19; O191 10.74 1.04 16.50; C192 11.13 2.12 17.03; C193 11.46 2.01 18.54; F194 10.34 1.71 19.20; F195 12.34 1.03 18.71; F196 11.96 3.14 19.02; O197 11.29 3.23 16.48; O198 10.48 5.69 15.40; C199 9.67 6.07 16.39; C200 10.11 5.75 17.84; F201 9.64 6.68 18.66; F202 9.58 4.57 18.20; F203 11.43 5.70 17.93; O204 8.60 6.65 16.25"}, {"state": "CF₃COOH", "formula": "C₂HO₂F₃", "bonded_neighbours_Å": {"H1": "O2 0.97"}, "bader_charges_e": {"H1": 0.61, "O8": -1.18}}, {"state": "HF", "formula": "HF", "bonded_neighbours_Å": {"H1": "F2 0.92"}, "bader_charges_e": {"H1": 0.72, "F2": -0.72}}, {"state": "the surface without its Al atom and 3 F", "formula": "Al₄₇F₁₄₁", "other_starts_relaxed_by_dft_lie_higher_by_eV": [0.11, 0.18, 0.31], "bonded_neighbours_Å": {"F100": "Al14 1.70", "F101": "Al17 1.64", "Al35": "F176 1.64, F146 1.74, F91 1.78, F103 1.85, F141 1.87", "Al15": "F174 1.64, F98 1.77, F97 1.80, F99 1.82, F137 1.84", "Al17": "F101 1.64, F60 1.76, F114 1.81, F64 1.83, F102 1.83", "Al44": "F179 1.64, F171 1.72, F166 1.77, F167 1.85, F172 1.88", "F99": "Al43 1.78, Al15 1.82", "Al43": "F170 1.73, F168 1.75, F172 1.76, F169 1.77, F99 1.78"}, "gap_eV": {"r²SCAN+rVV10": 6.02, "HSE06-D3(BJ)": 7.42}, "dipole_e_Å": 0.46, "positions_Å": "Al15 11.12 7.30 14.75; Al17 10.87 0.34 14.80; Al35 7.53 3.87 14.70; Al43 14.56 7.33 14.50; Al44 14.53 3.80 14.86; F99 12.89 7.02 15.03; F100 10.51 4.28 12.85; F101 11.01 1.89 15.33"}, {"state": "AlF(CF₃COO)₂", "formula": "AlC₄O₄F₇", "bonded_neighbours_Å": {"Al1": "F2 1.64, O9 1.88, O10 1.88, O16 1.96, O3 1.96, C11 2.23, C4 2.23"}, "bader_charges_e": {"Al1": 2.59, "F2": -0.87, "O3": -1.28, "O9": -1.31, "O10": -1.31, "O16": -1.28}, "homo_lumo_gap_eV": {"r²SCAN+rVV10": 6.07, "HSE06-D3(BJ)": 7.51}, "positions_Å": "Al1 10.27 7.75 8.96; F2 11.50 7.01 8.17; O3 8.75 6.54 8.72; C4 8.23 7.50 8.11; C5 6.83 7.42 7.49; F6 6.04 8.34 8.05; F7 6.30 6.22 7.67; F8 6.91 7.67 6.18; O9 8.89 8.59 8.01; O10 10.22 7.78 10.84; C11 10.81 8.91 10.79; C12 11.16 9.63 12.10; F13 11.95 8.86 12.84; F14 10.03 9.87 12.78; F15 11.77 10.78 11.86; O16 11.09 9.39 9.67"}, {"state": "AlF₃", "formula": "AlF₃", "bonded_neighbours_Å": {"Al1": "F4 1.63, F3 1.63, F2 1.63"}, "bader_charges_e": {"Al1": 2.6, "F4": -0.87}}, {"state": "the surface without its Al atom and 3 F, with its other metal atoms free to change sites", "formula": "Al₄₇F₁₄₁", "other_starts_relaxed_by_dft_lie_higher_by_eV": [0.34, 0.46, 0.76, 0.89], "bonded_neighbours_Å": {"Al44": "F101 1.77, F100 1.78, F99 1.81, F91 1.90, F102 1.93, F142 1.97", "F102": "Al17 1.89, Al44 1.93", "F99": "Al44 1.81, Al15 1.90", "F100": "Al44 1.78, Al14 1.80", "F101": "Al44 1.77, Al35 1.84", "Al35": "F177 1.63, F175 1.81, F104 1.82, F178 1.83, F101 1.84", "Al16": "F136 1.76, F149 1.78, F105 1.80, F178 1.82, F104 1.82, F103 1.83", "Al33": "F171 1.63, F148 1.77, F147 1.80, F172 1.81, F166 1.89"}, "gap_eV": {"r²SCAN+rVV10": 6.68, "HSE06-D3(BJ)": 8.1}, "dipole_e_Å": 0.27}]}, "run_times": ["r²SCAN+rVV10 relaxation in our DFT code, with the learned potential PET-MAD choosing the steps, 12 runs (188 to 204 atoms): 57 to 437 s each on 16 vCPUs (AMD EPYC, AMD EPYC 9755, Intel Xeon, Intel Xeon 6975P-C).", "r²SCAN+rVV10 single point in our DFT code, with a search for lower electronic states, 12 runs (188 to 204 atoms): 75 to 242 s each on 16 vCPUs (AMD EPYC, AMD EPYC 9755, Intel Xeon 6975P-C).", "search for low forms with the learned potential PET-MAD and D3(BJ), 5 runs (188 to 204 atoms): 2,439 to 7,490 s each on 16 vCPUs (AMD EPYC, Intel Xeon).", "search for low forms with the learned potential PET-MAD and D3(BJ), 3 runs (188 to 192 atoms): 2,976 to 3,801 s each on 32 vCPUs (AMD EPYC).", "rev-vdW-DF2 single point in our DFT code, with a search for lower electronic states, 5 runs (188 to 204 atoms): 57 to 162 s each on 16 vCPUs (AMD EPYC, AMD EPYC 9755, Intel Xeon).", "RPBE single point in our DFT code, with a search for lower electronic states, 5 runs (188 to 204 atoms): 40 to 121 s each on 16 vCPUs (AMD EPYC, AMD EPYC 9755, Intel Xeon 6975P-C).", "HSE06-D3(BJ) single point in our DFT code, with a search for lower electronic states, 2 runs (188 to 192 atoms): 16 to 24 s each on one H200.", "ωB97M-V single point in our DFT code, with a search for lower electronic states, 2 runs (188 to 192 atoms): 45 to 52 s each on one H200.", "HSE06-D3(BJ) single point in our DFT code, with a search for lower electronic states (198 atoms): 890 s on 16 vCPUs (AMD EPYC 9755).", "ωB97M-V single point in our DFT code, with a search for lower electronic states (198 atoms): 2,141 s on 16 vCPUs (AMD EPYC).", "HSE06-D3(BJ) single point in our DFT code, with a search for lower electronic states, 2 runs (188 to 204 atoms): 22 to 29 s each on one H100.", "ωB97M-V single point in our DFT code, with a search for lower electronic states, 2 runs (188 to 204 atoms): 46 to 60 s each on one H100.", "search for a molecule's low forms with the learned potential OrbMol-v2, 4 runs (2 to 16 atoms): 16 to 84 s each on 8 vCPUs (AMD EPYC).", "r²SCAN+rVV10 relaxation of a molecule in our DFT code, with the learned potential OrbMol-v2 choosing the steps, 4 runs (2 to 16 atoms): 12 to 33 s each on 16 vCPUs (AMD EPYC).", "r²SCAN+rVV10 single point of a molecule in our DFT code, with a search for lower electronic states, 3 runs (2 to 8 atoms): 29 to 38 s each on 8 vCPUs (AMD EPYC).", "rev-vdW-DF2 single point of a molecule in our DFT code, with a search for lower electronic states, 3 runs (2 to 8 atoms): 18 to 27 s each on 8 vCPUs (AMD EPYC).", "RPBE single point of a molecule in our DFT code, with a search for lower electronic states, 3 runs (2 to 8 atoms): 9 to 14 s each on 8 vCPUs (AMD EPYC).", "HSE06-D3(BJ) single point of a molecule in our DFT code, with a search for lower electronic states (8 atoms): 15 s on one H200.", "ωB97M-V single point of a molecule in our DFT code, with a search for lower electronic states (8 atoms): 19 s on one H200.", "HSE06-D3(BJ) single point of a molecule in our DFT code, with a search for lower electronic states, 2 runs (2 to 4 atoms): 19 to 20 s each on 8 vCPUs (AMD EPYC).", "ωB97M-V single point of a molecule in our DFT code, with a search for lower electronic states, 2 runs (2 to 4 atoms): 63 to 66 s each on 8 vCPUs (AMD EPYC).", "r²SCAN+rVV10 single point of a molecule in our DFT code, with a search for lower electronic states (16 atoms): 55 s on 16 vCPUs (AMD EPYC).", "rev-vdW-DF2 single point of a molecule in our DFT code, with a search for lower electronic states (16 atoms): 49 s on 16 vCPUs (Intel Xeon).", "RPBE single point of a molecule in our DFT code, with a search for lower electronic states (16 atoms): 25 s on 16 vCPUs (AMD EPYC).", "HSE06-D3(BJ) single point of a molecule in our DFT code, with a search for lower electronic states (16 atoms): 80 s on 16 vCPUs (Intel Xeon 6975P-C).", "ωB97M-V single point of a molecule in our DFT code, with a search for lower electronic states (16 atoms): 98 s on 16 vCPUs (AMD EPYC).", "r²SCAN+rVV10 single point of the bulk crystal in our DFT code, with a search for lower electronic states (8 atoms): 4 s on 16 vCPUs (AMD EPYC).", "rev-vdW-DF2 single point of the bulk crystal in our DFT code, with a search for lower electronic states (8 atoms): 4 s on 16 vCPUs (AMD EPYC).", "RPBE single point of the bulk crystal in our DFT code, with a search for lower electronic states (8 atoms): 3 s on 16 vCPUs (AMD EPYC).", "HSE06-D3(BJ) single point of the bulk crystal in our DFT code, with a search for lower electronic states (8 atoms): 42 s on 16 vCPUs (AMD EPYC).", "ωB97M-V single point of the bulk crystal in our DFT code, with a search for lower electronic states (8 atoms): 23 s on one H200."]}